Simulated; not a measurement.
{"formula": "Zr7Ag", "space_group": "Fm-3m", "property": "electric field gradients and quadrupole couplings", "method": {"name": "r²SCAN", "program": "dft", "known_error": "In our tests on 74 crystals, 83 quadrupole couplings of various elements lay typically 10% from the measured ones, and within 25% four times in five, though small ones can be far off."}, "notes": ["The gradients are for atoms at rest. Vzz is the tensor's principal value of largest size. A coupling is the size of eQVzz/h, for the isotope's tabulated quadrupole moment Q (Stone, IAEA, INDC(NDS)-0833, 2021). A site's number counts its element's sites in the structure's order."], "structure": {"cell": {"a": 8.95}, "sites": [["Zr", "4a", 0, 0, 0], ["Zr", "24d", 0, 0.25, 0.25], ["Ag", "4b", 0.5, 0.5, 0.5]], "relaxed_in": "r²SCAN", "starting_structure": "a calculated one from the Alexandria database"}, "values": {"sites": {"Zr1": {"Vzz_1e21_V_per_m2": 0.0}, "Zr2": {"Vzz_1e21_V_per_m2": 1.32, "asymmetry": 0.71, "Vzz_axis": "along ⟨110⟩ (towards a neighbouring Ag)", "isotope": "91Zr", "quadrupole_coupling_size_MHz": 5.61, "highest_NQR_line_MHz": 1.56}, "Ag": {"Vzz_1e21_V_per_m2": 0.0}}}, "ground_state": {"method": "r²SCAN", "program": "dft", "energy_above_hull_meV_per_atom": 142, "magnetic_order": "none"}, "run_times": {"this_property": ["r²SCAN single point with electric field gradients, 2 runs (8 atoms): 15 s (1,024 k-points) and 24 s (13×13×13 k-mesh) on 4 vCPUs (Intel Xeon)."]}}